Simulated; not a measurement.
{"material": "amorphous SiO₂/largely crystalline HfO₂ with an oxide layer of 75% Ti and 25% Mo", "family": "dipole layers between amorphous silica and largely crystalline hafnia", "design": {"dopant": "Ti", "codopant": "Mo", "share": 25}, "added_cations_1e14_per_cm2": {"Mo": 1.81, "Ti": 5.44}, "method": "Learned potentials made this structure. NEP89 quenched the two films, and PET-MAD relaxed them, and then, with every mass set to 25 u, melted the middle of the stack at 5000 K, held it at 3200 K for 4.5 ps, cooled it to 1400 K in 9 ps and then to 100 K, and relaxed it. r²SCAN at 500 eV (PAW, Γ point, dipole correction) then relaxed it for up to 12 steps, towards 0.12 eV/Å. Atoms tagged 0 stayed where the potentials put them, and those tagged 2 moved as one body. The undoped stacks' and crystalline oxides' values were calculated beforehand in the DFT code, with the same PAW files. A threshold shift is the vacuum step of a blank, which is the same stack with a layer of HfO₂, less this stack's.", "check_against_measurements": "This method missed its check: for six elements, differences between mean shifts were 0.32 V off, where 0.25 was allowed and predicting no change gives 0.44. That supports a large change's direction, and not its size. The other quantities are unchecked. No measured shift was compared for Mo. Measured with Ti alone, in other stacks: about +0.25 V for 1 nm of its oxide (Maeng et al., Applied Physics Letters 96, 082905, 2010).", "limits": "There is no silicon channel, gate metal or fixed charge, and the layer was put at the interface by hand. The potentials have no explicit long-range electrostatics. PET-MAD's energies favour large dipoles more than r²SCAN's do, so it probably exaggerates differences between layers. The slab's free faces can set its gap. The melt's height is fixed by an assumed volume for each oxide, which the added thickness mostly repeats.", "note": "This is one small glass. Its step scatters from glass to glass by 0.6 to 1.2 V, depending on the layer, so only the mean of many is a prediction. A state's shares are as the DFT code divides it among the atoms, and another division would give other shares.", "zero_of_the_shifts": "The blank only adds HfO₂ to HfO₂, which should shift nothing, yet its vacuum step lies 0.26 ± 0.05 V from that of the stack with no layer, for an unknown cause. So the zero of these shifts is unsure by about that much, and those from the blank were mostly more negative than the measured ones. This layer's mean shift is negative from the blank and positive from the stack with no layer, so the calculation doesn't show which way it moves a threshold.", "threshold_shift_of_all_cells_V": {"mean": -0.128, "standard_error": 0.061, "cells": 125, "mean_from_the_stack_with_no_layer": 0.131}, "r2SCAN": {"vacuum_step_hafnia_less_silica_eV": -1.351, "slab_gap_eV": 3.084, "highest_filled_state_shares": {"Si": 0.0, "O": 0.94, "Hf": 0.03, "Ti": 0.02, "Mo": 0.0}, "lowest_empty_state_shares": {"Si": 0.03, "O": 0.38, "Hf": 0.0, "Ti": 0.04, "Mo": 0.55}, "threshold_shift_V": -0.265, "largest_force_left_eV_per_angstrom": 0.119, "dopants": {"Mo": {"effective_coordination_number": 3.78, "oxygen_bond_angstrom": 1.759, "share_of_its_oxygens_on_Si": 0.25, "share_of_its_oxygens_on_Hf": 0.25}, "Ti": {"effective_coordination_number": 4.12, "oxygen_bond_angstrom": 1.856, "share_of_its_oxygens_on_Si": 0.39, "share_of_its_oxygens_on_Hf": 0.52}}, "Si_O_Si_bridges": 42, "oxygens_on_one_Si": 12, "O_O_bonds": 0}, "structure_from_the_learned_potentials": {"cell_angstrom": [10.5, 10.5, 29.0], "elements": "Si O Si O O O O O O Si O O O O Si Si O Si O Si O O O O Si O Si Si O O Si O O Si Si Si O O O Si O Si O O O Si Si Si Si O O O O O O O O O O O Si Si O O Si O O Si O O O O Hf O O O O O O O O O O O Hf Hf Hf O Hf O O O O O Hf Hf O O Hf O Hf O O O Hf O O O O Hf Hf O O Hf O O O O Hf Hf O O Hf Hf O O Hf O O Hf O O O Hf Hf O O O Hf O Hf O Hf O Ti O O O O O O O O O O O O Ti O Ti Ti Mo Ti O Mo O Ti O O O", "tags": "11101010110010101110000110000110000010011010110111100110111000100001110011112122211211121222111221212222121122212221211121121112211112211221222211111111111111111111111111", "positions_angstrom": [[5.684, 9.904, 13.762], [0.078, 0.775, 10.167], [4.968, 6.99, 13.485], [9.895, 1.526, 6.04], [7.564, 3.794, 12.847], [2.95, 8.216, 5.318], [6.138, 5.493, 18.101], [3.954, 6.67, 8.743], [0.683, 5.251, 14.008], [9.883, 1.205, 11.574], [7.539, 0.433, 5.271], [5.524, 9.154, 5.243], [1.137, 7.296, 11.79], [8.316, 4.594, 7.683], [7.422, 9.895, 11.342], [4.426, 3.384, 8.566], [1.831, 2.583, 10.295], [7.159, 4.817, 8.861], [4.571, 3.007, 10.151], [0.412, 2.685, 6.583], [1.203, 8.597, 7.229], [1.874, 0.763, 8.207], [1.94, 2.366, 6.166], [6.871, 6.316, 9.515], [6.321, 7.323, 10.69], [10.326, 4.081, 6.018], [7.068, 9.426, 5.713], [8.041, 10.284, 8.313], [0.317, 2.795, 8.212], [5.319, 8.412, 9.98], [10.046, 1.045, 14.34], [9.375, 7.399, 7.263], [2.1, 6.208, 6.812], [9.219, 7.242, 5.646], [4.06, 9.236, 5.972], [2.875, 1.327, 7.017], [0.311, 1.222, 12.898], [3.12, 4.274, 8.237], [8.546, 5.795, 5.321], [8.487, 4.018, 11.534], [6.17, 10.393, 12.254], [1.636, 7.568, 6.039], [7.511, 8.262, 11.312], [5.764, 4.244, 8.212], [7.608, 4.006, 10.179], [7.803, 3.294, 14.372], [8.265, 1.59, 6.148], [4.051, 8.245, 9.001], [1.402, 7.547, 10.226], [3.573, 1.03, 12.103], [7.426, 10.334, 9.78], [0.289, 7.352, 5.113], [3.415, 0.221, 5.974], [9.335, 5.387, 11.782], [2.66, 8.546, 9.829], [9.588, 9.929, 7.977], [9.638, 7.222, 14.357], [4.675, 8.613, 13.57], [8.749, 0.108, 11.911], [7.849, 1.303, 7.727], [10.303, 8.498, 8.027], [2.657, 5.803, 8.287], [1.582, 6.103, 9.456], [7.112, 9.356, 7.345], [8.732, 4.411, 6.14], [4.313, 8.902, 7.524], [8.168, 8.371, 5.112], [0.986, 1.701, 9.208], [9.676, 10.002, 14.532], [0.04, 8.161, 9.58], [4.19, 2.051, 7.663], [7.878, 3.098, 5.647], [4.438, 9.576, 18.46], [8.648, 4.367, 15.255], [0.828, 6.156, 20.194], [0.74, 9.217, 16.596], [0.825, 4.179, 23.887], [7.842, 0.63, 20.284], [4.327, 4.179, 23.888], [0.826, 9.428, 23.888], [9.578, 1.77, 21.878], [4.13, 0.548, 19.997], [9.947, 5.922, 17.957], [7.827, 9.427, 23.887], [8.044, 9.834, 18.654], [4.35, 4.479, 18.353], [6.139, 6.877, 19.672], [4.328, 9.427, 23.888], [2.787, 7.179, 19.852], [6.078, 9.745, 22.068], [6.075, 1.772, 21.878], [9.578, 9.744, 22.067], [7.658, 8.19, 19.719], [7.032, 9.204, 14.361], [0.984, 4.709, 18.584], [2.576, 8.277, 23.458], [4.324, 6.987, 23.825], [4.202, 5.254, 16.334], [9.578, 3.028, 23.46], [9.553, 0.694, 18.338], [4.327, 5.612, 22.358], [7.829, 4.178, 23.888], [7.829, 6.986, 23.828], [4.328, 1.738, 23.835], [9.397, 6.926, 19.722], [2.577, 4.496, 22.069], [4.573, 8.259, 19.954], [4.459, 3.109, 19.919], [9.578, 4.492, 22.065], [6.077, 3.027, 23.461], [9.578, 8.276, 23.459], [7.753, 2.985, 19.386], [0.827, 6.986, 23.832], [4.328, 0.365, 22.362], [2.571, 7.023, 21.874], [2.591, 3.414, 18.217], [0.828, 1.737, 23.834], [2.692, 5.888, 18.377], [9.922, 5.704, 15.788], [0.782, 10.083, 18.465], [2.579, 1.775, 21.88], [3.199, 2.977, 15.501], [9.542, 2.185, 19.695], [2.577, 3.029, 23.462], [0.814, 3.333, 20.135], [0.943, 0.663, 20.227], [2.583, 2.025, 19.765], [6.078, 4.495, 22.07], [6.078, 7.02, 21.876], [6.108, 1.891, 19.604], [6.158, 0.187, 18.385], [2.107, 1.08, 17.875], [1.202, 4.54, 16.356], [7.828, 0.362, 22.36], [0.827, 5.614, 22.358], [10.498, 2.993, 17.844], [7.825, 5.767, 20.266], [7.827, 1.736, 23.83], [0.829, 0.365, 22.361], [2.014, 6.883, 15.73], [7.829, 5.612, 22.358], [9.58, 7.02, 21.876], [6.077, 8.277, 23.458], [2.578, 9.748, 22.071], [1.441, 2.556, 16.691], [8.242, 9.469, 16.754], [2.028, 9.28, 14.142], [8.072, 6.883, 16.337], [8.662, 1.917, 14.368], [5.206, 2.597, 17.499], [3.646, 9.36, 16.561], [6.3, 3.134, 14.975], [9.967, 8.73, 19.135], [3.65, 6.076, 13.793], [0.584, 1.597, 15.456], [5.956, 6.651, 14.736], [3.121, 3.675, 12.697], [8.543, 8.753, 15.18], [4.391, 5.754, 20.185], [4.911, 2.236, 15.69], [2.883, 5.111, 15.171], [2.19, 8.676, 15.699], [6.311, 6.627, 16.532], [5.584, 6.638, 11.987], [3.283, 2.548, 11.44], [5.141, 0.598, 14.75], [10.46, 6.359, 12.868], [5.753, 7.977, 17.719], [9.427, 2.726, 11.35], [2.389, 8.878, 18.898]]}, "structure_after_r2SCAN": {"cell_angstrom": [10.5, 10.5, 29.0], "elements": "Si O Si O O O O O O Si O O O O Si Si O Si O Si O O O O Si O Si Si O O Si O O Si Si Si O O O Si O Si O O O Si Si Si Si O O O O O O O O O O O Si Si O O Si O O Si O O O O Hf O O O O O O O O O O O Hf Hf Hf O Hf O O O O O Hf Hf O O Hf O Hf O O O Hf O O O O Hf Hf O O Hf O O O O Hf Hf O O Hf Hf O O Hf O O Hf O O O Hf Hf O O O Hf O Hf O Hf O Ti O O O O O O O O O O O O Ti O Ti Ti Mo Ti O Mo O Ti O O O", "tags": "11101010110010101110000110000110000010011010110111100110111000100001110011112122211211121222111221212222121122212221211121121112211112211221222211111111111111111111111111", "positions_angstrom": [[5.988, 9.577, 13.708], [0.135, 0.649, 10.058], [5.314, 6.677, 13.349], [9.895, 1.526, 6.04], [7.843, 3.604, 12.813], [2.95, 8.216, 5.318], [6.571, 5.087, 17.821], [3.954, 6.67, 8.743], [0.869, 4.881, 13.723], [9.965, 1.1, 11.455], [7.539, 0.433, 5.271], [5.524, 9.154, 5.243], [1.28, 7.238, 11.752], [8.316, 4.594, 7.683], [7.532, 9.807, 11.287], [4.426, 3.384, 8.566], [1.827, 2.532, 10.332], [7.173, 4.788, 8.835], [4.536, 3.016, 10.162], [0.412, 2.685, 6.583], [1.203, 8.597, 7.229], [1.874, 0.763, 8.207], [1.94, 2.366, 6.166], [6.966, 6.326, 9.346], [6.442, 7.272, 10.556], [10.326, 4.081, 6.018], [7.068, 9.426, 5.713], [8.041, 10.284, 8.313], [0.317, 2.795, 8.212], [5.377, 8.364, 9.956], [10.342, 0.775, 14.159], [9.375, 7.399, 7.263], [2.1, 6.208, 6.812], [9.219, 7.242, 5.646], [4.06, 9.236, 5.972], [2.875, 1.327, 7.017], [0.494, 1.137, 12.7], [3.12, 4.274, 8.237], [8.546, 5.795, 5.321], [8.59, 3.898, 11.414], [6.286, 10.232, 12.23], [1.636, 7.568, 6.039], [7.651, 8.189, 11.16], [5.764, 4.244, 8.212], [7.563, 3.974, 10.173], [8.121, 3.012, 14.294], [8.265, 1.59, 6.148], [4.084, 8.239, 8.996], [1.444, 7.563, 10.193], [3.682, 0.898, 11.941], [7.432, 10.357, 9.775], [0.289, 7.352, 5.113], [3.415, 0.221, 5.974], [9.464, 5.254, 11.566], [2.696, 8.565, 9.809], [9.588, 9.929, 7.977], [9.967, 6.911, 14.189], [5.002, 8.282, 13.54], [8.858, 0.008, 11.859], [7.849, 1.303, 7.727], [10.303, 8.498, 8.027], [2.657, 5.803, 8.287], [1.576, 6.11, 9.433], [7.112, 9.356, 7.345], [8.732, 4.411, 6.14], [4.313, 8.902, 7.524], [8.168, 8.371, 5.112], [0.99, 1.692, 9.191], [10.064, 9.702, 14.234], [0.066, 8.169, 9.581], [4.19, 2.051, 7.663], [7.878, 3.098, 5.647], [4.906, 9.158, 18.181], [8.979, 4.045, 15.195], [1.315, 5.748, 19.93], [1.154, 8.834, 16.331], [1.316, 3.757, 23.613], [8.328, 0.217, 20.019], [4.818, 3.758, 23.613], [1.318, 9.006, 23.614], [10.07, 1.348, 21.604], [4.612, 0.14, 19.733], [10.436, 5.547, 17.705], [8.318, 9.005, 23.613], [8.525, 9.449, 18.407], [4.792, 4.087, 18.12], [6.622, 6.462, 19.405], [4.819, 9.006, 23.613], [3.264, 6.778, 19.585], [6.569, 9.323, 21.794], [6.566, 1.35, 21.604], [10.069, 9.323, 21.793], [8.129, 7.775, 19.418], [7.402, 8.896, 14.134], [1.455, 4.311, 18.334], [3.067, 7.856, 23.184], [4.815, 6.566, 23.551], [4.574, 4.745, 16.05], [10.069, 2.606, 23.186], [10.041, 0.293, 18.08], [4.818, 5.191, 22.083], [8.32, 3.756, 23.614], [8.32, 6.564, 23.554], [4.82, 1.316, 23.56], [9.878, 6.536, 19.457], [3.068, 4.075, 21.795], [5.059, 7.849, 19.67], [4.913, 2.717, 19.697], [10.069, 4.07, 21.791], [6.568, 2.606, 23.187], [10.069, 7.855, 23.185], [8.214, 2.565, 19.142], [1.318, 6.564, 23.558], [4.82, -0.056, 22.088], [3.062, 6.602, 21.6], [3.047, 3.019, 17.972], [1.319, 1.315, 23.559], [3.163, 5.504, 18.1], [10.34, 5.36, 15.575], [1.26, 9.682, 18.206], [3.07, 1.353, 21.606], [3.543, 2.486, 15.338], [10.017, 1.786, 19.426], [3.068, 2.608, 23.188], [1.31, 2.937, 19.898], [1.426, 0.252, 19.962], [3.06, 1.626, 19.514], [6.57, 4.073, 21.796], [6.569, 6.599, 21.602], [6.563, 1.481, 19.35], [6.624, -0.231, 18.139], [2.585, 0.678, 17.609], [1.628, 4.125, 16.078], [8.32, -0.059, 22.086], [1.318, 5.193, 22.084], [10.948, 2.614, 17.628], [8.311, 5.365, 19.985], [8.318, 1.314, 23.556], [1.32, -0.057, 22.087], [2.289, 6.445, 15.432], [8.32, 5.19, 22.084], [10.072, 6.598, 21.602], [6.568, 7.856, 23.184], [3.069, 9.327, 21.796], [1.895, 2.137, 16.448], [8.669, 9.168, 16.486], [2.419, 8.926, 13.896], [8.529, 6.568, 16.173], [8.943, 1.612, 14.284], [5.642, 2.182, 17.35], [4.034, 8.85, 16.313], [6.616, 2.817, 14.858], [10.431, 8.337, 18.86], [3.994, 5.788, 13.614], [0.93, 1.226, 15.256], [6.386, 6.263, 14.494], [3.226, 3.46, 12.84], [8.943, 8.463, 14.924], [4.867, 5.347, 19.917], [5.277, 1.865, 15.575], [3.251, 4.668, 14.903], [2.571, 8.239, 15.419], [6.797, 6.243, 16.289], [5.828, 6.434, 11.808], [3.301, 2.453, 11.448], [5.483, 0.208, 14.761], [10.672, 6.092, 12.67], [6.201, 7.578, 17.436], [9.496, 2.598, 11.132], [2.851, 8.487, 18.679]]}, "run_times": ["melt and quench of 2 cells with the learned potential PET-MAD, 64 runs (170 atoms): 2,052 to 5,872 s each on 4 vCPUs (AMD EPYC, Intel Xeon).", "r²SCAN relaxation, 127 runs (170 atoms): 117 to 719 s each on 16 vCPUs (AMD EPYC, Intel Xeon).", "HSE06 single point, 4 runs (170 atoms): 478 to 1,026 s each on 16 vCPUs (AMD EPYC, Intel Xeon)."]}